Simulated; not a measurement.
{"formula": "Hf2ZnB2", "space_group": "Cmmm", "property": "electric field gradients and quadrupole couplings", "method": {"name": "r²SCAN", "program": "dft", "known_error": "In our tests on 74 crystals, 83 quadrupole couplings of various elements lay typically 10% from the measured ones, and within 25% four times in five, though small ones can be far off."}, "notes": ["The gradients are for atoms at rest. Vzz is the tensor's principal value of largest size. A coupling is the size of eQVzz/h, for the isotope's tabulated quadrupole moment Q (Stone, IAEA, INDC(NDS)-0833, 2021).", "Spin–orbit coupling is left out, which can move the gradients at and beside Hf. In our tests it moved some heavy elements' by next to nothing, and Bi's in Bi₂Se₃ by over half."], "caution": "Some of these results are doubtful; see the notes after them.", "values": {"sites": {"Hf": {"Vzz_1e21_V_per_m2": -8.2, "asymmetry": 0.37, "isotope": "177Hf", "quadrupole_coupling_size_MHz": 668, "highest_NQR_line_MHz": 141}, "Zn": {"Vzz_1e21_V_per_m2": 1.86, "asymmetry": 0.24, "isotope": "67Zn", "quadrupole_coupling_size_MHz": 5.48, "highest_NQR_line_MHz": 1.63}, "B": {"Vzz_1e21_V_per_m2": 0.43, "asymmetry": 0.04, "Vzz_axis": "along b", "isotope": "11B", "quadrupole_coupling_size_MHz": 0.422, "highest_NQR_line_MHz": 0.211}}}, "structure": {"cell": {"a": 3.144, "b": 12.065, "c": 3.426}, "sites": [["Hf", "4i", 0, 0.1387, 0], ["Zn", "2c", 0.5, 0, 0.5], ["B", "4j", 0, 0.2845, 0.5]], "relaxed_in": "r²SCAN", "starting_structure": "a calculated one from the Open Quantum Materials Database"}, "ground_state": {"method": "r²SCAN", "program": "dft", "energy_above_hull_meV_per_atom": 0, "magnetic_order": "none"}, "notes_on_the_results": {"notes": ["By Löwdin's projections, B's p orbital along the axis of Vzz holds 0.93 electrons, and the two across it 0.90 each on average. These counts move charge from anions to cations, so they compare only between sites with like neighbours, and to about 0.03 electron. In our tests an imbalance of under 0.2 electron followed the gradient poorly.", "At Hf and Zn, a coarser mesh of k-points may change the gradient by up to a quarter, or by 0.04 × 10²¹ V/m² where it is small."]}, "run_times": {"this_property": ["r²SCAN single point with electric field gradients (5 atoms, 5,832 k-points): 10 s on 16 vCPUs (AMD EPYC).", "r²SCAN single point with electric field gradients (5 atoms, 2,940 k-points): 25 s on 4 vCPUs (AMD EPYC).", "r²SCAN single point (5 atoms, 1,280 k-points): 20 s on 4 vCPUs (AMD EPYC).", "Together these used 5.7 vCPU-minutes."]}}